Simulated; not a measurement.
{"formula": "ScOF", "space_group": "P2_1/c", "property": "dielectric response", "method": {"name": "r²SCAN perturbation theory, at 0 K", "program": "dft", "known_error": "In our tests against measurements, in r²SCAN, electronic permittivities under 5, in transition metals' compounds, were typically 10% off (4 crystals), and static ones under 20 were 4% off (85, mostly measured at room temperature)."}, "notes": ["The indices and the reflectance, at normal incidence, hold well below the gap and above the vibrations, and the polarisability is by Clausius and Mossotti's relation. A single permittivity is a mean over directions, and the single index and the reflectance follow from the mean electronic permittivity. The principal indices are listed lowest first, and the birefringence is their spread.", "Tensors have x along a and y in the plane of a and b, and a Born tensor is that of the atom at its site's listed position, with a row for each direction of the field.", "The listed frequencies are harmonic, at Γ and transverse, with each degenerate set given once. Stability away from Γ wasn't calculated.", "The remaining notes are on the crystal's structure and ground state.", "The gap in r²SCAN is typically 20 to 30% too narrow, by our tests."], "caution": "The crystal's structure or ground state is in some doubt; see the notes after the results.", "values": {"static_permittivity": 12.3, "electronic_permittivity": 3.51, "ionic_permittivity": 8.75, "refractive_index": 1.87, "principal_refractive_indices": [1.758, 1.918, 1.938], "birefringence": 0.181, "reflectance_below_the_gap": 0.092, "electronic_polarisability_Å3_per_formula_unit": 3.73, "static_permittivity_tensor": [[8.6, 0, -0.64], [0, 14.5, 0], [-0.64, 0, 13.7]], "electronic_permittivity_tensor": [[3.1, 0, -0.08], [0, 3.76, 0], [-0.08, 0, 3.67]], "born_charges_e": [{"site": "Sc", "mean": 3.66, "tensor": [[3.23, 0.1, -0.06], [-0.05, 3.97, -0.01], [-0.07, -0.09, 3.77]]}, {"site": "O", "mean": -2.31, "tensor": [[-1.5, -0.01, 0.22], [0.06, -2.75, 0.17], [0.21, 0.32, -2.67]]}, {"site": "F", "mean": -1.35, "tensor": [[-1.73, 0.47, -0.16], [0.47, -1.22, -0.25], [-0.15, -0.23, -1.1]]}], "infrared_active_frequencies_cm-1": [158, 174, 241, 266, 271, 303, 312, 321, 379, 391, 413, 433, 461, 562, 675], "permittivity_that_each_adds": [0.9, 0.68, 0.14, 0.58, 0.19, 0.08, 0.24, 0.02, 1.39, 2.33, 1.69, 0.1, 0.29, 0.08, 0.03], "other_optical_frequencies_cm-1": [88, 217, 238, 240, 262, 263, 273, 313, 320, 331, 359, 421, 429, 452, 455, 567, 584, 677], "highest_polar_longitudinal_frequency_cm-1": 733}, "structure": {"cell": {"a": 5.167, "b": 5.146, "c": 5.237, "beta": 99.78}, "sites": [["Sc", "4e", 0.1919, 0.0274, 0.2876], ["O", "4e", 0.0441, 0.7462, 0.5124], ["F", "4e", 0.4424, 0.1725, 0.6597]], "relaxed_in": "r²SCAN", "starting_structure": "a calculated one from the Materials Project"}, "ground_state": {"method": "r²SCAN", "program": "dft", "energy_above_hull_meV_per_atom": 0, "magnetic_order": "none"}, "notes_on_the_results": {"notes": ["Of the 8.75 that the ions add to the mean permittivity, 2.33 comes from the vibration at 391 cm⁻¹ (kinetic energy 58% O, 29% Sc and 12% F), 1.69 from that at 413 cm⁻¹ (63% O and 27% Sc) and 1.39 from that at 379 cm⁻¹ (51% F and 42% Sc). The lowest vibration that adds 0.1 or more is at 158 cm⁻¹ (76% F and 14% Sc), and adds 0.90. The polar vibrations' mean frequency, weighted by what each adds and taken over inverse squares, is 279 cm⁻¹.", "The lowest optical vibration's kinetic energy is 99% F, and the highest one's 97% O.", "The structure's symmetry forbids piezoelectricity.", "The remaining notes are on the crystal's structure and ground state.", "Learned potentials relaxed some other structures of this formula and put them higher, and DFT didn't calculate them, so one may still be lower."]}, "run_times": {"this_property": ["r²SCAN DFPT Γ-point phonons, permittivity and Born charges with their ground state (12 atoms, 72 k-points): 74 s on 16 vCPUs (AMD EPYC)."]}}